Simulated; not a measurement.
{"what": "The passage of one Zr atom through graphene with a Stone–Wales defect.", "series": ["Metals through graphene with a Stone–Wales defect (the metal changes)", "Zr through openings in graphene (the opening changes)", "Zr through sheets with a Stone–Wales defect (the sheet changes)"], "method": "Plane-wave PAW DFT in our DFT code, with a smooth cutoff about 390 eV, Gaussian smearing of 0.05 eV, a dipole correction and a search for lower electronic states at each minimum and top. Structures, and every value that names no other method, are from r²SCAN+rVV10 on a shifted 2×2 k-mesh, at its own lattice constant. The values of HSE06+rVV10, rev-vdW-DF2, RPBE are single points at those structures, and not their own minima or saddles. HSE06's rVV10 has our DFT code's own fitted damping. RPBE has no dispersion. Each value under energies includes the change that r²SCAN+rVV10 gave on a shifted 4×4 k-mesh. The periodic cell is neutral, with one guest, and the sheet free-standing, with no substrate, metal film or field. Energies are static, with no zero-point or thermal terms, and with collinear spin and no spin–orbit coupling.", "search": "The learned potential PET-MAD-S 1.6 proposed the structures: it dropped the atom on up to ten spots of each face (or of one, where they're alike) and put it at 16 random places in the sheet, all within 2.5 Å of the defect's middle, and relaxed 14 ways through, of which 1 had its minima relaxed in DFT. The minima and tops given here were then relaxed in r²SCAN+rVV10, with every atom free and the cell fixed, the tops by a climbing elastic band. The atom was also dropped into the widest channel in r²SCAN+rVV10 itself. The path is the lowest over all those hops, which may be joined through copies by symmetry. Hops that looked far lower than the highest weren't climbed. No path was tried on which the atom stays behind in place of one of the sheet's, so a lower route may exist.", "lab_check": "The barriers are unchecked, as we found no measured one for a metal's passage through a known opening. Against related measurements, mostly on supported sheets or bulk crystals, r²SCAN+rVV10 missed two of our marks. Taking a top under the free atom's energy plus 0.3 eV as passable, it gave 4 of 5 reported outcomes (3 of them inferred with DFT's help), but not the only one that was blocked, Au at bilayer silica. For K on graphene it gave a binding 46% (0.46 eV) stronger, and a height just over 7% lower, than those on graphite, against marks of 25% and 7%. It met our marks on 6 bond lengths in graphene's holes (1.2% off on average; 4 are EXAFS fits of N-doped carbon powders) and on adatoms' sites and magnetism (5 of 6 right, but not Co's site).", "known_errors": "The search can miss a lower path or minimum. A second one, with other random starts and twice the effort, moved 5 of 58 random cases' barriers by over 0.1 eV: one down by 0.4 eV (53%), and four up by 8 to 14%. Another learned potential led DFT to a barrier over 0.1 eV lower in 2 of 27 (by 4 to 5%), and to such a deeper minimum in 1 of 28 (by 7% of its binding). Cells about twice as large moved 10 barriers by 0.05 eV on average (1.5% of their mean, but 45% of the smallest), and their binding energies by up to 7%, though the cases that depend most on the k-mesh weren't among them. In 4 cases VASP, on the same structures, differed by up to 0.02 eV in the barrier (at most 8%) and up to 0.13 eV in the binding energy (29% of that one).", "definitions": "A minimum counts if the guest has pulled none of the sheet's atoms from its place and lies within 3.3 Å of the defect's axis, or else only where no other was found. A landing is the lowest such one that an atom dropped from that side relaxed into, which can lie within the sheet, or at which the proposed paths stopped at over 0.5 Å from the middle on that side, if the way from there has the same top. A barrier is the path's top over that landing, so it leaves out the energy to get away again afterwards. The binding energy is the free atom's and the empty sheet's, less that of the deepest minimum that counts, which needn't lie on the path. A height is over the sheet's middle plane, as that lies about the atom. The solid metal is hcp Zr.", "empty_sheet": {"cell": "C72", "unstrained_lattice_constant_A": 2.455, "faces_are_alike": true, "widest_straight_channel_radius_to_the_nuclei_A": 1.5, "buckling_A": 1.22, "cell_moment_muB": {"r²SCAN+rVV10": 0.0, "HSE06+rVV10": 0.0, "rev-vdW-DF2": 0.0, "RPBE": 0.0}, "work_function_of_the_upper_face_eV": 4.31, "about": "This is the lowest form that was found from starts near the plain cut. One whose atoms have hopped to other sites could be lower.", "largest_move_as_the_opening_relaxed_A": 0.65}, "free_atom_moment_muB": {"r²SCAN+rVV10": 4.0, "HSE06+rVV10": 4.0, "rev-vdW-DF2": 2.0, "RPBE": 2.0}, "outcome": "In the atom's deepest minimum the rotated bond has turned back, so the defect is gone, which gains the sheet alone 5.3 eV in r²SCAN+rVV10. The lowest path that was found goes by way of that healed sheet, so its top is no barrier for passing through the defect, and neither that nor a binding energy is given.", "landing_from_above": {"height_A": 2.01, "nearest_neighbours_A": {"C": [2.47, 2.47, 2.47, 2.47, 2.47, 2.47]}, "guest_hirshfeld_moment_muB": 2.46, "guest_bader_charge_e": 0.84, "sheet_bonds_opened": ["C–C from 1.47 to 2.47 Å", "C–C from 1.47 to 2.47 Å"], "sheet_bonds_made": ["C–C from 2.45 to 1.43 Å", "C–C from 2.45 to 1.42 Å"], "largest_move_of_a_sheet_atom_A": 0.98, "cell_moment_muB": {"r²SCAN+rVV10": 3.25, "HSE06+rVV10": 3.28, "rev-vdW-DF2": 3.0, "RPBE": 3.04}, "work_function_of_the_upper_face_eV": 3.6}, "top_of_the_path": {"height_A": -0.41, "nearest_neighbours_A": {"C": [2.03, 2.03, 2.21, 2.22, 2.39, 2.4, 2.44, 2.46]}, "guest_hirshfeld_moment_muB": 0.0, "guest_bader_charge_e": 2.05, "sheet_bonds_opened": ["C–C from 1.47 to 2.45 Å", "C–C from 1.47 to 4.04 Å", "C–C from 1.42 to 3.45 Å"], "sheet_bonds_made": ["C–C from 2.45 to 1.43 Å"], "largest_move_of_a_sheet_atom_A": 1.58, "cell_moment_muB": {"r²SCAN+rVV10": 1.03, "HSE06+rVV10": 1.0, "rev-vdW-DF2": 1.03, "RPBE": 1.02}, "about_the_moments": "On the finer k-mesh r²SCAN+rVV10 gives the cell 1.59 μB, so these moments, and the splitting of any levels, come partly from the coarser one.", "work_function_of_the_upper_face_eV": 4.24, "energy_of_bending_the_sheet_alone_eV": 8.65}, "path": {"about": "From above to below, in r²SCAN+rVV10, without the finer mesh. Energies count from the landing from above, and the images' include the smearing's entropy.", "steps": [{"minimum_eV": 0.0, "height_A": 2.01, "nearest_neighbours_A": {"C": [2.47, 2.47, 2.47, 2.47, 2.47, 2.47]}}, {"hop": "not climbed, as it looked far lower than the highest"}, {"minimum_eV": 4.53, "height_A": 1.61, "nearest_neighbours_A": {"C": [2.05, 2.05, 2.16, 2.16, 2.57, 2.57]}}, {"hop": "climbed", "top_eV": 7.12, "images_height_A": [1.61, 1.48, 0.78, 0.49, -0.41, -1.49, -1.61, -1.92, -2.01], "images_eV": [4.55, 4.66, 6.53, 6.57, 7.13, 4.79, 2.5, 0.25, 0.0], "images_cell_moment_muB": [0.0, 0.0, 2.0, 2.0, 1.0, 2.0, 1.9, 3.2, 3.2]}, {"minimum_eV": 0.0, "height_A": -2.01, "nearest_neighbours_A": {"C": [2.47, 2.47, 2.47, 2.47, 2.47, 2.47]}}, {"hop": "not climbed, as it looked far lower than the highest"}, {"minimum_eV": 0.0, "height_A": -2.01, "nearest_neighbours_A": {"C": [2.47, 2.47, 2.47, 2.47, 2.47, 2.47]}}], "crosses_this_far_from_the_axis_A": 1.8}, "structures": {"about": "Cartesian positions in Å, from r²SCAN+rVV10, of the guest and of 24 of the sheet's atoms about its way.", "cell": [[14.728, 0.0, 0.0], [-7.364, 12.755, 0.0], [0.0, 0.0, 14.0]], "empty": ["C -0.31 -0.54 -0.22", "C 0.31 0.54 0.22", "C -1.68 2.41 0.21", "C -0.36 1.84 0.38", "C -1.77 3.87 0.25", "C 0.36 -1.84 -0.38", "C 1.68 -2.41 -0.21", "C 1.77 0.61 0.38", "C 2.93 -0.25 0.21", "C 0.72 2.67 0.61", "C 1.95 1.96 0.61", "C -0.59 4.66 0.37", "C 0.66 4.04 0.56", "C 2.92 -1.69 0.00", "C 4.24 0.40 0.25", "C 3.17 2.60 0.56", "C 4.34 1.82 0.37", "C 1.89 4.71 0.48", "C 3.13 3.99 0.48", "C -2.93 0.25 -0.21", "C -1.77 -0.61 -0.38", "C -2.92 1.69 0.00", "C -1.95 -1.96 -0.61", "C -0.72 -2.67 -0.61"], "landing_from_above": ["Zr 0.61 1.06 2.01", "C 0.61 -0.37 -0.01", "C -0.62 0.35 -0.01", "C -1.86 2.49 0.00", "C -0.62 1.78 -0.01", "C -1.85 3.90 0.00", "C 0.61 -1.79 0.00", "C 1.84 -2.49 0.00", "C 1.85 0.35 -0.01", "C 3.08 -0.36 0.00", "C 0.61 2.49 -0.01", "C 1.85 1.78 -0.01", "C -0.61 4.61 0.00", "C 0.61 3.91 0.00", "C 3.07 -1.77 0.00", "C 4.30 0.35 0.00", "C 3.08 2.49 0.00", "C 4.30 1.77 0.00", "C 1.84 4.61 0.00", "C 3.07 3.90 0.00", "C -3.07 0.35 0.00", "C -1.86 -0.36 0.00", "C -3.07 1.77 0.00", "C -1.85 -1.78 0.00", "C -0.61 -2.49 0.00"], "top_of_the_path": ["Zr 1.48 1.08 -0.09", "C 0.54 -0.52 -0.90", "C -0.65 0.31 -0.86", "C -1.88 2.49 -0.55", "C -0.65 1.82 -0.87", "C -1.87 3.91 -0.37", "C 0.58 -1.80 -0.35", "C 1.81 -2.45 0.08", "C 2.37 0.39 1.83", "C 3.18 -0.40 0.91", "C 0.54 2.66 -0.94", "C 2.36 1.73 1.83", "C -0.65 4.63 -0.25", "C 0.58 3.93 -0.36", "C 3.04 -1.75 0.41", "C 4.38 0.34 0.62", "C 3.18 2.52 0.92", "C 4.38 1.78 0.62", "C 1.82 4.57 0.07", "C 3.04 3.88 0.41", "C -3.10 0.35 -0.45", "C -1.88 -0.36 -0.55", "C -3.10 1.78 -0.44", "C -1.87 -1.78 -0.37", "C -0.65 -2.51 -0.26"]}, "run_times": ["relaxation with r²SCAN+rVV10 in our DFT code (2 atoms): 4 s on 8 vCPUs (AMD EPYC).", "starting structures, relaxed by the learned potential PET-MAD-S 1.6 (72 atoms): 119 s on 4 vCPUs (AMD EPYC).", "r²SCAN+rVV10 relaxations in our DFT code, with searches for lower electronic states, 15 runs (72 to 73 atoms): 62 to 973 s each on 16 vCPUs (AMD EPYC, AMD EPYC 9755, Intel Xeon).", "a search for resting places and paths, by the learned potential PET-MAD-S 1.6 (73 atoms): 1,906 s on 8 vCPUs (AMD EPYC).", "r²SCAN+rVV10 climbing elastic band in our DFT code, with a search for lower electronic states at its top, 2 runs (73 atoms): 867 to 1,112 s each on 16 vCPUs (AMD EPYC, Intel Xeon).", "single points in our DFT code, with searches for lower electronic states, by r²SCAN+rVV10, rev-vdW-DF2, RPBE, 5 runs (1 to 73 atoms): 99 to 784 s each on 16 vCPUs (AMD EPYC, Intel Xeon).", "HSE06+rVV10 single point in our DFT code, started from r²SCAN+rVV10's, with searches for lower electronic states, 3 runs (73 atoms): 37 to 39 s each on one H100.", "single points in our DFT code, with searches for lower electronic states, by r²SCAN+rVV10 (72 atoms): 114 s on 16 vCPUs (AMD EPYC).", "HSE06+rVV10 single point in our DFT code, started from r²SCAN+rVV10's, with searches for lower electronic states, 2 runs (1 to 72 atoms): 13 to 31 s each on one H200.", "r²SCAN+rVV10 single points of the free atom in our DFT code, from 2 starts of its spin, with searches for lower electronic states (1 atoms): 224 s on 8 vCPUs (Intel Xeon).", "rev-vdW-DF2 single points of the free atom in our DFT code, from 2 starts of its spin, with searches for lower electronic states (1 atoms): 248 s on 8 vCPUs (Intel Xeon).", "RPBE single points of the free atom in our DFT code, from 2 starts of its spin, with searches for lower electronic states (1 atoms): 140 s on 8 vCPUs (Intel Xeon).", "HSE06+rVV10 single points of the free atom in our DFT code, from 2 starts of its spin, with searches for lower electronic states (1 atoms): 227 s on 8 vCPUs (AMD EPYC).", "r²SCAN+rVV10 relaxation of the solid metal in our DFT code (2 atoms): 18 s on 8 vCPUs (Intel Xeon)."]}